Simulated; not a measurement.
{"formula": "Mg2CrO4", "space_group": "C2/c", "property": "magnetic ground state among collinear orders", "method": {"name": "r²SCAN+U (U = 1 eV on Cr)", "program": "dft", "known_error": "On oxides and halides with a U in our tests, it told rightly whether a magnet has a net moment or is an antiferromagnet in 158 of 184, missed measured ordered moments by 0.3 μB on average, and gave an order to 10 of 11 that really have none. Its competing phases and elements may have used one too. Put on one zero, their energies agreed within 0.13 meV per atom in nine of ten, but about one magnetic run in fifty ended in another state."}, "notes": ["The moments are spins alone, and a site's is that within a sphere whose radius is about 0.4 of its atom's shortest bond.", "A label such as O2 counts that element's sites, in the structure's order.", "With a U, an order of the d orbitals can distort a crystal far more than it really does."], "caution": "Some of these results are doubtful; see the notes after them.", "structure": {"cell": {"a": 8.276, "b": 8.337, "c": 5.885, "beta": 134.48}, "sites": [["Mg", "4a", 0, 0, 0], ["Mg", "4e", 0, 0.3857, 0.25], ["Cr", "4c", 0.25, 0.25, 0], ["O", "8f", 0.0038, 0.2485, 0.9756], ["O", "8f", 0.2365, 0.0259, 0.9825]], "relaxed_in": "r²SCAN+U (U = 1 eV on Cr)", "starting_structure": "a calculated one from the Alexandria database"}, "values": {"magnetic_order": "ferromagnetic", "kind_of_order_is_decided_in_this_method": true, "net_moment_μB_per_formula_unit": 2.0, "magnetisation_T": 0.32, "site_moments_μB": {"Cr": 1.71, "O2": -0.03}, "list_of_orders": [{"order": "parallel spins", "energy_meV_per_magnetic_atom": 0}, {"order": "spins opposed in none of the Cr–Cr pairs at 2.95 Å, half at 5.10 Å and 2/3 at 5.88 Å", "energy_meV_per_magnetic_atom": 2.6}, {"order": "spins opposed in half of the Cr–Cr pairs at 2.95 Å, half at 5.10 Å and 1/3 at 5.88 Å", "energy_meV_per_magnetic_atom": 2.9}, {"order": "spins opposed in half of the Cr–Cr pairs at 2.95 Å, half at 5.10 Å and 2/3 at 5.88 Å", "energy_meV_per_magnetic_atom": 3.5}, {"order": "spins opposed in all of the Cr–Cr pairs at 2.95 Å, none at 5.10 Å and 2/3 at 5.88 Å", "energy_meV_per_magnetic_atom": 5.5}]}, "ground_state": {"method": "r²SCAN+U", "program": "dft", "energy_above_hull_meV_per_atom": 55}, "notes_on_the_results": {"notes": ["By their coarse meshes of k-points, the list's energies can be several meV off.", "The crystal's structure is within 0.1 Å of space group Imma.", "The crystal's relaxation began in space group Imma with 14 atoms in the primitive cell, and didn't keep that symmetry.", "This is the lowest state found from 11 collinear starts. The list's distances and energies, per Cr, are from rougher runs with fewer k-points, on the structure relaxed from parallel spins. With the two compared states relaxed and with the full k-points, the best other state of short period lies 2.6 meV per Cr higher. An order that turns over less often, as with two layers up and two down, lies closer to parallel spins, at +1.7 meV per Cr with the full k-points, but isn't counted as the best other state. The list leaves out further states, from +4.0 up.", "The electrons with a U may settle in several states, and this is the lowest that a search found in this cell. The orbitals with a U have less symmetry than the starting structure, and the atoms were free to follow.", "In our tests on oxides of tetravalent or pentavalent Cr, so narrow a gap in r²SCAN with a U was typically a quarter of HSE06's. So it may be several times too narrow, though the only one that we could set against measurement was too wide."]}}